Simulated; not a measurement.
{"formula": "ScNiIn2", "space_group": "Cmcm", "property": "orbital make-up of the electronic states", "method": {"name": "r²SCAN, with Löwdin's projections of the states", "program": "our DFT code", "known_error": "In our tests on 61 crystals, our DFT code and VASP agreed within 0.05 eV on a centre and 1 point on a share nine times in ten, but another choice of orbitals often changes a share by 10 to 60% of itself, and typically moves a centre by 0.1 eV, or by 0.3 for an early metal's d and 0.7 for a metal's p."}, "notes": ["Our DFT code projects the states on free atoms' orbitals, made orthogonal by Löwdin's method, and our own script averages over energy, so counts and shares are approximate.", "A shell's centre is the mean energy of the middle 80% of its filled states, over all its element's atoms, and its marks are the means around their 10% and 90% points. Its count includes its share of the bonds, so a formally empty shell has one too.", "Energies are from the Fermi level, and states are counted down to −12 eV, or −17 for Sc 3d, In 5s and In 5p. A shell may have gaps between its marks, so its centre is a mean and needn't be a level. Weight in a distant band can pull a mark far out, and the centre too.", "Densities of states are of both spins, and are converged to about 5%, except beside narrow peaks and in dips. Those at the Fermi level are averaged over about 0.1 eV, so beside a steep edge they take in its tail.", "The rest of the states lies in shells that aren't named, such as most elements' outer s, or in no orbital, as between the atoms. Most metals' empty p shells aren't projected on, so their neighbours' counts and shares take in part of that weight.", "The d shell of Sc is wide enough to take in part of the neighbours' states, so its weight in the filled states and at the Fermi level can be too high.", "These states are calculated without spin–orbit coupling, which would split In 5p."], "values": {"filled_shells": {"Sc 3d": {"electrons_per_atom": 1.8, "centre_eV": -1.72, "lower_mark_eV": -5.2, "upper_mark_eV": -0.2}, "Ni 3d": {"electrons_per_atom": 8.9, "centre_eV": -1.81, "lower_mark_eV": -2.7, "upper_mark_eV": -1.0}, "In 5s": {"electrons_per_atom": 1.1, "centre_eV": -6.16, "lower_mark_eV": -8.8, "upper_mark_eV": -2.2}, "In 5p": {"electrons_per_atom": 2.4, "centre_eV": -3.11, "lower_mark_eV": -7.1, "upper_mark_eV": -0.6}}, "states_at_the_fermi_level_per_eV_per_atom": 0.41, "mean_states_per_eV_per_atom_in_ranges_from_the_fermi_level": {"−1.5 to 0 eV": 0.76, "−0.3 to 0 eV": 0.5, "0 to 0.3 eV": 0.36, "0 to 1.5 eV": 0.63}, "shares_at_the_fermi_level_percent": {"Sc 3d": 44, "In 5p": 28, "Ni 3d": 19, "In 5s": 3, "the rest": 7}, "states_at_the_fermi_level_per_eV_per_atom_of_its_element": {"Sc 3d": 0.73, "Ni 3d": 0.31, "In 5s": 0.023, "In 5p": 0.23}}, "structure": {"cell": {"a": 4.215, "b": 10.065, "c": 7.154}, "sites": [["Sc", "4c", 0, 0.0679, 0.25], ["Ni", "4c", 0, 0.7918, 0.25], ["In", "8f", 0, 0.3586, 0.0464]], "relaxed_in": "r²SCAN", "starting_structure": "a calculated one from the Alexandria database"}, "ground_state": {"method": "r²SCAN", "program": "our DFT code", "energy_above_hull_meV_per_atom": 14, "magnetic_order": "none"}, "notes_on_the_results": {"notes": ["Within 1.5 eV of the Fermi level the density of states, per eV and atom and averaged over about 0.1 eV, is highest (1.66) at the lower end of that range. Within 1.5 eV of the Fermi level it is lowest (0.31) at +0.45 eV."]}, "run_times": {"this_property": ["Our DFT code, r²SCAN single point with density of states (8 atoms, 405 k-points, 2,601-point k-mesh for the density of states): 23 s on 16 vCPUs (AMD EPYC)."]}}